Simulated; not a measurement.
{"material": "amorphous Zn₆₇In₃₃ oxide", "nominal_atomic_percent": {"In": 15.24, "O": 53.81, "Zn": 30.95}, "how_its_cells_were_made": "The learned potential PET-MAD-S 1.6 cooled 6 melts of about 102 atoms (starting temperature 2700 to 3300 K) at 59 to 73 K/ps, with its pressure corrected to DFT's, to 45% of their starting temperature, and then to 300 K in a few ps. VASP, in r²SCAN+rVV10 without spin, then relaxed each glass's atoms and volume at 0 K. Springs kept the hot anions from pairing. So fast a quench leaves more disorder than a real glass has, and the composition may really crystallise or unmix.", "cells": 6, "density": {"method": "The volume that VASP's r²SCAN+rVV10 gave after the learned potential's quench.", "known_error": "It was 4% from the measured density (root mean square) in 45 oxide glasses and dense films.", "g_per_cm3": 6.14}, "thermal_conductivity": {"method": "Calculated by the harmonic theory of Allen and Feldman, in r²SCAN+rVV10 without spin, by our plane-wave PAW DFT code. That relaxed each cell's atoms again at its volume, to 0.003 eV/Å, and found its force constants by perturbation theory, at 500 eV and Γ. They were interpolated to 4×4×4 wavevectors, with the long-ranged forces of the Born charges. A mode's diffusivity sums its couplings to the others by the heat flux, and we gave that sum's delta function a Gaussian's standard deviation of 0.88 to 0.96 meV, which is four spacings of the lower half of the modes. The modes have Bose–Einstein statistics, and the structure is frozen at every temperature. Anharmonicity, the long free paths of sound waves, any electrons' heat and a film's interfaces are left out.", "known_error": "It usually reads low, and it failed its check on films. For about 55 bulk oxide glasses at room temperature, it gave a median 0.8 of the measured value, and 0.65 to 1.1 for eight in ten. About a quarter of those were measured as diffusivities, which we multiplied by our own heat capacities. For 19 oxide and nitride films the median was 0.8 too, but that range was 0.5 to 1.6, and it predicted the changes between one laboratory's films no better than assuming none. In–Zn and In–Ga–Zn oxides read 0.45 to 0.75, and no oxide of Hf or Zr could be checked. Other temperatures are nearly unchecked, and the cold values can be much lower still, as Si₃N₄'s was at 100 K.", "numerical_tests": "In tests on three to fourteen oxide cells each, other k-points, a higher cutoff or HSE06 moved the value at 300 K by under 2%. Twice the atoms moved Al₂O₃'s by 2%, and SiO₂'s by −1 ± 8%. VASP's force constants, with our own sum, agreed within 3% in two cells.", "cautions": ["Some of these results are doubtful; see the notes after them."], "at_300_k_w_per_m_k": 0.786, "its_standard_error_over_the_cells": 0.02, "by_cell_at_300_k_w_per_m_k": {"1": 0.725, "2": 0.836, "3": 0.769, "4": 0.756, "5": 0.776, "6": 0.855}, "thermal_diffusivity_at_300_k_mm2_per_s": 0.294, "by_temperature_w_per_m_k": {"100 K": 0.468, "150 K": 0.599, "200 K": 0.687, "250 K": 0.746, "300 K": 0.786, "400 K": 0.833, "500 K": 0.858, "600 K": 0.873}, "notes_on_the_results": {"cautions": ["In cells 3 and 4, the Bragg reflections are near or over our limit for a glass, so there may be some crystalline order."]}}, "minimum_thermal_conductivity": {"method": "Cahill and Pohl's formula, for comparison, with the speeds of sound from Voigt's averages of VASP's r²SCAN+rVV10 elastic constants. For those a learned potential proposed how the ions follow a strain.", "known_error": "For about 75 oxides and nitrides, the value at 300 K was a median 1.0 times the measured one, and 0.7 to 1.6 for eight in ten. Such cells' Young's moduli average about a fifth under the measured ones, so the speeds are probably a tenth low.", "longitudinal_and_transverse_speeds_km_per_s": [4.89, 2.39], "at_300_k_w_per_m_k": 0.9, "at_high_temperature_w_per_m_k": 1.0}, "thermodynamics": {"method": "Our harmonic sums over the same r²SCAN+rVV10 modes of our DFT code, at constant volume.", "known_error": "They weren't checked against measurements. They leave out anharmonicity, expansion, the glass transition and the configurational entropy.", "heat_capacity_j_per_g_k": {"100 K": 0.207, "150 K": 0.293, "200 K": 0.357, "250 K": 0.403, "300 K": 0.435, "400 K": 0.473, "500 K": 0.494, "600 K": 0.507}, "vibrational_entropy_at_300_k_j_per_k_and_mole_of_atoms": 23.5, "zero_point_energy_mev_per_atom": 57.6}, "vibrations": {"method": "Our sums over the same harmonic r²SCAN+rVV10 modes and Allen–Feldman diffusivities of our DFT code, with the cells pooled. A participation ratio is 1 where all atoms share a mode's energy equally.", "known_error": "They weren't checked against measurements. In four cells of various glasses, VASP's wavenumbers agreed within about 5 cm⁻¹ (root mean square). So small a cell describes the lowest band poorly, and overstates a localised mode's participation ratio.", "columns": ["per cent of the modes", "their mean diffusivity in mm²/s", "per cent of the conductivity at 300 K", "their mean participation ratio at Γ", "per cent of the infrared intensity at Γ, by the Born charges of every cell"], "by_wavenumber_per_cm": {"0 to 50": [2.1, 0.767, 6.9, 0.21, 0.3], "50 to 100": [11.4, 0.419, 19.8, 0.31, 1.4], "100 to 150": [14.0, 0.378, 21.6, 0.34, 1.9], "150 to 200": [9.7, 0.36, 13.9, 0.37, 2.9], "200 to 250": [8.7, 0.253, 8.4, 0.36, 5.5], "250 to 300": [6.4, 0.154, 3.6, 0.28, 8.1], "300 to 350": [6.2, 0.187, 4.0, 0.24, 16.6], "350 to 400": [6.5, 0.217, 4.6, 0.24, 19.6], "400 to 450": [6.9, 0.226, 4.7, 0.25, 18.1], "450 to 500": [7.3, 0.234, 4.8, 0.27, 10.4], "500 to 550": [7.0, 0.215, 3.9, 0.25, 7.4], "550 to 600": [6.6, 0.172, 2.6, 0.21, 4.2], "600 to 650": [5.2, 0.108, 1.2, 0.13, 2.6], "650 to 700": [1.8, 0.03, 0.1, 0.05, 1.0], "700 to 750": [0.1, 0.004, 0.0, 0.01, 0.1]}}, "dielectric_response": {"method": "Perturbation theory in r²SCAN+rVV10 by our DFT code, on a shifted 2×2×2 mesh, with the ions' part from the harmonic modes at Γ. One soft mode can dominate that part in a cell, so these are medians over every cell.", "known_error": "These weren't themselves checked against measurements. In 356 oxide cells both constants were a median 2% above those of a method in VASP, whose static constant erred by about 25% against measured oxides. That one was 1.6 to 1.8 times too high for five of nine films with much La or Zr, and only 0.4 to 0.6 of the four highest measured constants, those of Nb₂O₅, SrTa₂O₆, LaLuO₃ and a bismuth borate.", "electronic_dielectric_constant": 4.49, "static_dielectric_constant": 14.7, "mean_born_charges_e": {"In": 3.17, "O": -2.11, "Zn": 2.11}}, "run_times": ["r²SCAN+rVV10 relaxation, perturbation theory with a field and Allen–Feldman sums in our DFT code, 6 runs (95 to 104 atoms): 662 to 862 s each on 16 vCPUs (AMD EPYC)."]}